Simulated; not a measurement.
{"formula": "Fe3Rh", "space_group": "P4/mmm", "property": "orbital make-up of the electronic states", "method": {"name": "r²SCAN, with Löwdin's projections of the states", "program": "our DFT code", "known_error": "In our tests on 61 crystals, our DFT code and VASP agreed within 0.05 eV on a centre and 1 point on a share nine times in ten, but another choice of orbitals often changes a share by 10 to 60% of itself, and typically moves a centre by 0.1 eV, or by 0.3 for an early metal's d and 0.7 for a metal's p."}, "notes": ["Our DFT code projects the states on free atoms' orbitals, made orthogonal by Löwdin's method, and our own script averages over energy, so counts and shares are approximate.", "A shell's centre is the mean energy of the middle 80% of its filled states, over all its element's atoms, and its marks are the means around their 10% and 90% points. Its count includes its share of the bonds, so a formally empty shell has one too.", "Energies are from the Fermi level, and states are counted down to −12 eV. A shell may have gaps between its marks, so its centre is a mean and needn't be a level. Weight in a distant band can pull a mark far out, and the centre too.", "Densities of states are of both spins, and are converged to about 5%, except beside narrow peaks and in dips. Those at the Fermi level are averaged over about 0.1 eV, so beside a steep edge they take in its tail.", "The rest of the states lies in shells that aren't named, such as most elements' outer s, or in no orbital, as between the atoms. Most metals' empty p shells aren't projected on, so their neighbours' counts and shares take in part of that weight.", "The remaining notes are on the crystal's structure and ground state.", "r²SCAN puts the magnetic metals Cr, Fe and Co too low in energy beside many of their compounds, so one that has been made can seem unstable, most of all where that element is among its competing phases.", "r²SCAN can give a metal moments that are too large, or that the real one lacks, and can choose the wrong order."], "caution": "The crystal's structure or ground state is in some doubt; see the notes after the results.", "structure": {"cell": {"a": 4.153, "c": 2.927}, "sites": [["Fe", "1a", 0, 0, 0], ["Fe", "2e", 0, 0.5, 0.5], ["Rh", "1c", 0.5, 0.5, 0]], "relaxed_in": "r²SCAN", "starting_structure": "a guess, made by putting other elements into another crystal's structure, and relaxing or resizing it with learned potentials"}, "values": {"filled_shells": {"Fe 3d": {"electrons_per_atom": 6.6, "centre_eV": -2.82, "lower_mark_eV": -4.9, "upper_mark_eV": -0.9}, "Rh 4d": {"electrons_per_atom": 8.4, "centre_eV": -3.24, "lower_mark_eV": -5.3, "upper_mark_eV": -1.3}}, "states_at_the_fermi_level_per_eV_per_atom": 0.31, "mean_states_per_eV_per_atom_in_ranges_from_the_fermi_level": {"−1.5 to 0 eV": 1.06, "−0.3 to 0 eV": 0.35, "0 to 0.3 eV": 0.37, "0 to 1.5 eV": 0.75}, "shares_at_the_fermi_level_percent": {"Fe 3d": 67, "Rh 4d": 13, "the rest": 20}, "states_at_the_fermi_level_per_eV_per_atom_of_its_element": {"Fe 3d": 0.27, "Rh 4d": 0.16}}, "ground_state": {"method": "r²SCAN", "program": "our DFT code", "energy_above_hull_meV_per_atom": 12, "magnetic_order": "ferromagnetic"}, "notes_on_the_results": {"notes": ["Within 1.5 eV of the Fermi level the density of states, per eV and atom and averaged over about 0.1 eV, is highest (1.80) at −1.40 eV. Within 1.5 eV of the Fermi level it is lowest (0.31) at the Fermi level.", "The remaining notes are on the crystal's structure and ground state.", "The crystal lies 12 meV per atom above another structure of this formula, one from Alexandria in space group P4/mmm too but with its atoms arranged differently.", "The ground state leaves out spin–orbit coupling, which is strong on Rh, and can change or remove the moments, and with them the order and any gap."]}, "run_times": {"this_property": ["Our DFT code, r²SCAN single point with density of states (4 atoms, 972 k-points, 5,632-point k-mesh for the density of states, spin-polarised): 56 s on 4 vCPUs (AMD EPYC)."]}}